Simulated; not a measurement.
{"formula": "Cs4CdNi3F12", "space_group": "R-3m", "property": "relaxed structure and formation energy", "method": {"name": "r²SCAN+U (U = 2.4 eV on Ni)", "program": "dft", "known_error": "On oxides and halides with a U in our tests, it missed measured formation enthalpies by 0.03 eV per atom and volumes by 1% on average. Its competing phases and elements may have used any of our builds. Put on one zero, their energies agreed within 0.13 meV per atom in nine of ten, but about one magnetic run in fifty ended in another state."}, "notes": ["A learned potential took the relaxation's first steps, and DFT finished it. No distortion of lower symmetry was looked for, except any that an order of spins or orbitals brings, so the crystal may be unstable against one.", "The hull is built from a list of measured and predicted phases of these elements, in the same method. Most of those were relaxed by a learned potential and then loosely by DFT, which in a few left the potential's cell as it was.", "The energies of the metals with a U, and of O₂, F₂ and Cl₂, each have a shift that is fitted to measured formation enthalpies.", "In our tests on fluorides of Cr and Co, the method favoured the metal's higher valence by about 0.2 eV per metal atom, which bears on the energy above the hull.", "A label such as Cs1 counts that element's sites, in the structure's order.", "The formation energy is relative to bcc Cs, hcp Cd, Ni's fitted energy and F₂'s fitted energy.", "Our list of phases has no other structure of this formula, so none was compared.", "Its gap is called direct or indirect in the zone of the magnetic cell, which is twice as large as the crystal's primitive cell and folds its bands.", "In our tests on five chlorides and bromides, the gap in r²SCAN with a U was up to 1.5 eV too narrow. We have tested no fluoride, whose gap may be several eV too narrow.", "r²SCAN+U can choose the wrong magnetic order, or give one to a crystal that really has none."], "structure": {"cell": {"a": 6.208, "c": 30}, "sites": [["Cs", "6c", 0, 0, 0.1298], ["Cs", "6c", 0, 0, 0.2859], ["Cd", "3a", 0, 0, 0], ["Ni", "3b", 0, 0, 0.5], ["Ni", "6c", 0, 0, 0.4102], ["F", "18h", 0.1414, 0.8586, 0.4562], ["F", "18h", 0.1591, 0.8409, 0.6251]], "relaxed_in": "r²SCAN+U (U = 2.4 eV on Ni)", "before_relaxation": {"source": "a measured one from the Crystallography Open Database", "space_group": "R-3m", "cell": {"a": 6.21, "c": 30}, "sites": [["Cs", "6c", 0, 0, 0.1313], ["Cs", "6c", 0, 0, 0.2824], ["Cd", "3a", 0, 0, 0], ["Ni", "3b", 0, 0, 0.5], ["Ni", "6c", 0, 0, 0.409], ["F", "18h", 0.1435, 0.8565, 0.4561], ["F", "18h", 0.1627, 0.8373, 0.6262]]}}, "values": {"formation_energy_eV_per_atom": -2.662, "energy_above_hull_meV_per_atom": 0, "band_gap_eV": 4.87, "gap_is_direct": false, "least_direct_gap_eV": 4.9, "density_g_per_cm3": 5.21, "volume_Å3_per_atom": 16.69, "magnetic_order": "antiferromagnetic", "kind_of_order_is_decided_in_this_method": true, "net_moment_μB_per_formula_unit": 0.0, "dimensions_of_bonding": 3, "is_polar": false, "nearest_neighbours_Å": {"Ni–F": 2.01, "Cd–F": 2.25, "Cs–F": 3.06}, "neighbours": {"Cs1": "12 F (6 at 3.12, 3 at 3.18 and 3 at 3.24 Å) [CsF₁₂ anticuboctahedron]", "Cs2": "12 F (3 at 3.06, 6 at 3.11 and 3 at 3.17 Å) [CsF₁₂ cuboctahedron]", "Cd": "6 F at 2.25 Å [CdF₆ octahedron]", "Ni1 and Ni2": "6 F at 2.01 to 2.05 Å [NiF₆ octahedron, angles 80 to 98°]", "F1": "2 Ni at 2.01 and 2.05 Å (83° apart) and 4 Cs (1 at 3.06, 2 at 3.12 and 1 at 3.18 Å)", "F2": "1 Ni at 2.01 Å, 1 Cd at 2.25 Å (Ni–F–Cd 178°) and 4 Cs (2 at 3.11, 1 at 3.17 and 1 at 3.24 Å)"}, "shortest_distances_of_other_pairs_Å": {"Ni–Ni": 2.69, "Cs–Ni": 3.69, "Cs–Cd": 3.86}, "lowest_mixture_of_other_formulas": [{"formula": "CsNiF3", "space_group": "R-3m", "share_of_atoms": 0.75, "formation_energy_eV_per_atom": -2.626, "structure_is_from": "the Materials Project"}, {"formula": "CsCdF3", "space_group": "Pm-3m", "share_of_atoms": 0.25, "formation_energy_eV_per_atom": -2.742, "structure_is_from": "the Materials Project"}], "energy_above_that_mixture_meV_per_atom": -7}, "measured": ["Measured at an unlisted temperature: a = 6.210 Å and c = 30.000 Å (Dance et al., Materials Letters, 1982; COD 1008268). The relaxed volume is 0.1% smaller. In the measured cell, the relaxed fractional coordinates put every atom within 0.11 Å of its measured place.", "Measured: volume 16.70 Å³/atom (diffraction)."], "notes_on_the_results": {"notes": ["Through its 6 F, Cd shares corners with 6 Ni. Through its 6 F, Ni1 shares faces with 2 Ni. Through its 6 F, Ni2 shares a face with 1 Ni, and corners with 3 Cd. That count leaves out Cs.", "The relaxed crystal is itself among the listed phases, one from the Materials Project, and the Materials Project or the COD lists a sample in its space group.", "Occupations of the d shells' natural orbitals, out of 1 for each spin, with U = 2.4 eV on Ni: Ni1, majority 1.00 × 5 and minority 1.00 × 3, 0.11 × 2; Ni2, majority 1.00 × 5 and minority 1.00 × 3, 0.10 × 2."]}, "run_times": {"relaxation_and_ground_state": ["r²SCAN+U single point, 7 runs (spin-polarised): from 16 s (20 atoms, 32 k-points, light settings) to 27 s (40 atoms, 16 k-points, light settings) on 4 vCPUs (AMD EPYC), summing to 2.5 min.", "r²SCAN+U single point, 8 runs (spin-polarised): from 13 s (40 atoms, 16 k-points, light settings) to 44 s (40 atoms, 54 k-points) on 16 vCPUs (AMD EPYC), summing to 2.5 min.", "r²SCAN+U relaxation (20 atoms, 32 k-points, spin-polarised, 5 steps): 14 s on 16 vCPUs (AMD EPYC).", "r²SCAN+U single point (20 atoms, 32 k-points, light settings): 29 s on 4 vCPUs (AMD EPYC).", "r²SCAN+U single point with band energies, 2 runs (40 atoms, 54 k-points, spin-polarised): 84 s (bands at 37 k-points) and 1.9 min (bands at 47 k-points) on 16 vCPUs.", "Together these used 1.8 vCPU-hours."]}}